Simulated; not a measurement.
{"formula": "BaNi2(AsO4)2", "space_group": "R-3", "property": "lattice thermal conductivity", "of": {"temperature_K": 300}, "method": {"name": "the phonons' Boltzmann equation with three-phonon, four-phonon and isotope scattering but none by spins, and wave-like tunnelling between branches, on forces from r²SCAN+U", "program": "The DFT code, phono3py 4.13 and FourPhonon 1.3, with our own scripts for the force constants", "known_error": "In our test of r²SCAN near 300 K on 44 crystals that are bonded in three dimensions, it lay typically 13% above single crystals' measured values and 50% above polycrystals', and one in ten was off by a factor of 2. None of those was a metal or a magnet, or held hydrogen."}, "notes": ["The conductivity is a mean over directions, for the perfect lattice as it is at 0 K, whether or not that survives to this temperature.", "The force constants were fitted to the forces in 54 randomly displaced supercells, with Born charges found by perturbation theory with PBEsol+U, on the crystal as relaxed in that, with a U of 6.2 eV on Ni.", "The strongest bonds set the cubic forces' share, which says little of a loosely held atom.", "The carriers' medians are weighted by the heat that each mode carries, and that of the free path needn't be the product of the other two. These medians follow whichever modes still carry the heat, so more scattering can raise them.", "The carriers' speed along a direction is only its part that way, and the figures that name no direction are of the mean.", "Branches are counted from the lowest at each wavevector.", "The phonons' mesh has 729 wavevectors, and a listed mode's share of the heat is that of all its equivalent wavevectors together. The modes nearest Γ also stand for the longer waves that the mesh misses, so their shares, and those of the lowest frequencies, depend on the mesh.", "Tunnelling between branches is in the conductivity, and is left out of the shares of the heat and of the medians.", "The grains' walls are taken to scatter every phonon. The values by axis within one grain have the bulk crystal's tunnelling.", "An element's sites are numbered in the order in which the structure lists them.", "The heat capacity and the diffusivity too are the vibrations' alone.", "Wavevectors q are in the reciprocal axes of the conventional cell.", "The remaining notes are on the crystal's structure and ground state.", "In our tests on oxides of divalent Mn or Ni, the gap in r²SCAN with a U was mostly too narrow, by up to 1.8 eV.", "r²SCAN+U can choose the wrong magnetic order, or give one to a crystal that really has none."], "values": {"conductivity_W_per_m_K": 3.6, "conductivity_by_axis_W_per_m_K": {"a": 4.6, "b": 4.6, "c": 1.8}, "isotopically_pure_conductivity_W_per_m_K": 3.7, "conductivity_in_100_nm_grains_W_per_m_K": 2.8, "conductivity_by_axis_within_one_100_nm_grain_W_per_m_K": {"a": 3.6, "b": 3.6, "c": 1.3}, "frequency_below_which_heat_is_carried_in_100_nm_grains_cm-1": {"50%": 80, "90%": 215}, "percent_of_heat_by_the_lowest_three_branches_in_100_nm_grains": 49, "lattice_thermal_diffusivity_mm2_per_s": 1.5, "isochoric_heat_capacity_MJ_per_m3_K": 2.39, "heat_carriers": {"median_free_path_nm": 17, "median_speed_km_per_s": 2.6, "median_lifetime_ps": 6.3, "percent_of_heat_capacity_that_carries_half_the_heat": 1.4}, "heat_carriers_along_the_best_direction": {"median_speed_km_per_s": 2.1, "median_lifetime_ps": 5.5, "percent_of_heat_capacity_that_carries_half_the_heat": 0.92}, "heat_carriers_along_the_worst_direction": {"median_speed_km_per_s": 1.6, "median_lifetime_ps": 11, "percent_of_heat_capacity_that_carries_half_the_heat": 0.3}, "frequency_below_which_heat_is_carried_cm-1": {"50%": 56, "90%": 190}, "percent_of_heat_by_frequency_cm-1": {"0 to 50": 40, "50 to 100": 25, "100 to 150": 20, "150 to 200": 6, "200 to 250": 3, "250 to 300": 2, "over 300": 5}, "percent_of_heat_by_branch": {"1": 22, "2": 18, "3": 20, "4": 4, "5": 8, "6": 12, "7 to 39": 17}, "modes_that_carry_the_most_heat": [{"branch": 3, "at": "q = (1/9, 0, 0)", "equivalent_wavevectors": 6, "frequency_cm-1": 50, "speed_km_per_s": 5.2, "lifetime_ps": 14, "percent_of_heat": 5.1}, {"branch": 2, "at": "q = (0, 1/9, 1/3)", "equivalent_wavevectors": 6, "frequency_cm-1": 29, "speed_km_per_s": 2.9, "lifetime_ps": 41, "percent_of_heat": 3.6}, {"branch": 2, "at": "q = (1/9, 0, 0)", "equivalent_wavevectors": 6, "frequency_cm-1": 28, "speed_km_per_s": 3.2, "lifetime_ps": 27, "percent_of_heat": 3.5}, {"branch": 3, "at": "q = (1/9, 0, 1/3)", "equivalent_wavevectors": 6, "frequency_cm-1": 52, "speed_km_per_s": 4.8, "lifetime_ps": 13, "percent_of_heat": 3.3}, {"branch": 1, "at": "q = (0, 1/9, 1/3)", "equivalent_wavevectors": 6, "frequency_cm-1": 24, "speed_km_per_s": 2.5, "lifetime_ps": 43, "percent_of_heat": 2.9}, {"branch": 3, "at": "q = (0, 1/9, 1/3)", "equivalent_wavevectors": 6, "frequency_cm-1": 55, "speed_km_per_s": 5.1, "lifetime_ps": 9.7, "percent_of_heat": 2.6}, {"branch": 3, "at": "q = (0, 0, 1/3)", "equivalent_wavevectors": 2, "frequency_cm-1": 16, "speed_km_per_s": 3.3, "lifetime_ps": 94, "percent_of_heat": 2.2}, {"branch": 1, "at": "q = (1/9, 0, 0)", "equivalent_wavevectors": 6, "frequency_cm-1": 25, "speed_km_per_s": 3.0, "lifetime_ps": 17, "percent_of_heat": 1.9}], "heat_capacity_weighted_anharmonic_linewidth_percent_of_frequency": 2.1, "cubic_forces_at_classical_thermal_displacements_percent_of_harmonic": 16, "four_phonon_percent_of_heat_carrying_phonons_scattering": 9, "tunnelling_percent_of_conductivity": 8}, "structure": {"cell": {"a": 4.961, "c": 23.678}, "sites": [["Ba", "3a", 0, 0, 0], ["Ni", "6c", 0, 0, 0.1688], ["As", "6c", 0, 0, 0.4268], ["O", "6c", 0, 0, 0.3566], ["O", "18f", 0.01, 0.3341, 0.1157]], "relaxed_in": "r²SCAN+U (U = 2.4 eV on Ni)", "starting_structure": "a measured one from the Crystallography Open Database"}, "ground_state": {"method": "r²SCAN+U", "program": "dft", "energy_above_hull_meV_per_atom": 0, "magnetic_order": "antiferromagnetic"}, "notes_on_the_results": {"notes": ["The forces are those of the antiferromagnetic state that was calculated, at 0 K. Its spins then have less symmetry than the crystal, so the fit averages the force constants over their domains, and misses the harmonic forces by 0.8%. Heat that the spins carry is left out, and so is their scattering of phonons. That scattering would lower the lattice's part, above all where the spins are disordered. In our test at 300 K, MnF₂, MnO and MnTe, and NiO and Fe₂O₃ with a U, came out at 0.7 to 1.4 times their measured conductivities, but Cr₂O₃ at 3.4 times.", "The conductivity would be 10% higher without four-phonon scattering, and 1% lower in the relaxation-time approximation.", "Our own correction for the longest sound waves, which phono3py's mesh samples poorly, gives 11% of the conductivity.", "Tunnelling isn't calculated again for the mean values without four-phonon scattering, with one isotope of each element and in grains, but is held at 0.29 W/(m K).", "By the fitted force constants, the lowest optical mode at Γ is 77 cm⁻¹, moving the atoms mostly perpendicular to c, with 73% of its kinetic energy on Ba and 12% on Ni; and the lowest mode of the waves that double the cell, at q = (0, 0, 3/2), is 52 cm⁻¹, moving the atoms mostly perpendicular to c, with 36% of its kinetic energy on Ni, 34% on As and 30% on O (28% on O2).", "A separate calculation of its harmonic spectrum, by frozen waves, found no imaginary mode at its own wavevectors."]}, "run_times": {"this_property": ["Drawing of randomly displaced supercells: 3 s on 4 vCPUs (Intel Xeon).", "r²SCAN+U single point, 58 runs (spin-polarised): from 23 s (78 atoms, 4 k-points) to 89 s (130 atoms, 4 k-points) on 16 vCPUs (AMD EPYC), summing to 43 min.", "PBEsol+U single point, 2 runs (26 atoms, spin-polarised): 11 s (36 k-points) and 24 s (128 k-points) on 16 vCPUs (AMD EPYC).", "PBEsol+U relaxation (26 atoms, 36 k-points, spin-polarised, 6 steps): 26 s on 16 vCPUs (AMD EPYC).", "PBEsol+U single point with band energies, 2 runs (26 atoms, 128 k-points, spin-polarised): 30 s (bands at 7 k-points) and 77 s (bands at 136 k-points) on 16 vCPUs (AMD EPYC).", "PBEsol+U DFPT permittivity and Born charges with their ground state (26 atoms, 36 k-points, 96-point k-mesh for the field's response in a reduced basis, spin-polarised): 5.9 min on 16 vCPUs (AMD EPYC).", "phono3py and FourPhonon, phonon Boltzmann transport with three-phonon scattering and randomly sampled four-phonon processes, after a fit of force constants to given forces (13 atoms, 729 three-phonon q-points): 6.3 min on 16 vCPUs (AMD EPYC).", "Together these used 15 vCPU-hours."]}}